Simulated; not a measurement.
{"formula": "Ag(O2)F", "space_group": "Cmcm", "property": "lattice thermal conductivity", "of": {"temperature_K": 600}, "method": {"name": "the phonons' Boltzmann equation by relaxation times, with three-phonon and isotope scattering but none by spins, and wave-like tunnelling between branches, on forces from r²SCAN+rVV10", "program": "The DFT code and phono3py 4.13, with our own scripts for the force constants", "known_error": "In our tests near 300 K, some in PBEsol, crystals that were too anharmonic for this method or had imaginary modes came out at 0.3 to 4 times the measured value."}, "notes": ["The crystal is taken as perfectly ordered, and any mixing of its elements on one kind of site, as in a solid solution, would usually lower the conductivity, and greatly if their masses differ widely.", "Wavevectors q are in the reciprocal axes of the conventional cell.", "The remaining notes are on the crystal's structure and ground state.", "Where the moments lie on non-metals, the gap in r²SCAN+rVV10 can be far narrower than a hybrid functional's.", "r²SCAN+rVV10 can choose the wrong magnetic order, or give one to a crystal that really has none."], "caution": "Some of these results are doubtful; see the notes after them.", "structure": {"cell": {"a": 4.219, "b": 11.261, "c": 4.365}, "sites": [["Ag", "4c", 0, 0.166, 0.25], ["O", "8g", 0.1441, 0.4435, 0.25], ["F", "4c", 0, 0.7129, 0.25]], "relaxed_in": "r²SCAN+rVV10", "starting_structure": "a calculated one from the Materials Project"}, "values": {"conductivity_W_per_m_K": null}, "ground_state": {"method": "r²SCAN+rVV10", "program": "dft", "energy_above_hull_meV_per_atom": 70, "magnetic_order": "antiferromagnetic"}, "notes_on_the_results": {"notes": ["The conductivity isn't settled, since the fitted force constants give imaginary phonons, among them one of 29i cm⁻¹ at q = (3/13, 1, 3/11) (in the Brillouin zone of Cmcm), with 48% of its kinetic energy on O, 42% on Ag and 10% on F, so the crystal may be unstable at 0 K in this method, though the error from the fit or the k-points can be as large in a soft mode.", "With the imaginary modes simply left out, phono3py gives 0.90 W/(m K) at 600 K, as a mean over directions, with principal values from 0.31 to 1.9. That is by relaxation times and tunnelling, and without four-phonon scattering. It may be far off, and counts as no value. In our test in DFT, five real crystals with modes of up to 110i cm⁻¹ came out at 0.3 to 1.9 times their measured conductivities.", "The forces are those of the antiferromagnetic state that was calculated, at 0 K. Its spins then have less symmetry than the crystal, so the fit averages the force constants over their domains, and misses the harmonic forces by 13.5%. Heat that the spins carry is left out, and so is their scattering of phonons. That scattering would lower the lattice's part, above all where the spins are disordered. In our test at 300 K, MnF₂, MnO and MnTe, and NiO and Fe₂O₃ with a U, came out at 0.7 to 1.4 times their measured conductivities, but Cr₂O₃ at 3.4 times.", "Its harmonic spectrum, by frozen waves, leaves it unsettled whether any mode is imaginary. The lowest came out at 9i cm⁻¹ at q = (0, 1, 1/4).", "The remaining notes are on the crystal's structure and ground state.", "The crystal's relaxation moved far from the starting structure.", "The crystal's relaxation began in space group C2/m with 8 atoms in the primitive cell, and ended within 0.03 Å of the higher symmetry of space group Cmcm."]}, "run_times": {"this_property": ["Drawing of randomly displaced supercells: 1 s on 4 vCPUs (Intel Xeon).", "r²SCAN+rVV10 single point, 72 runs (spin-polarised): from 11 s (48 atoms, 12 k-points) to 3.2 min (48 atoms, 3×3×3 k-mesh) on 16 vCPUs, summing to 41 min.", "PBEsol single point, 2 runs: 17 s (16 atoms, 54 k-points, spin-polarised) and 19 s (8 atoms, 360 k-points) on 4 vCPUs (Intel Xeon).", "PBEsol single point (16 atoms, 192 k-points): 9 s on 16 vCPUs (Intel Xeon).", "PBEsol relaxation, 4 runs (16 atoms): from 11 s (80 k-points, 2 steps) to 1.8 min (96 k-points, spin-polarised, 27 steps) on 16 vCPUs, summing to 2.8 min.", "PBEsol single point with band energies (8 atoms, 200 k-points, bands at 537 k-points): 9 s on 16 vCPUs (Intel Xeon).", "PBEsol single point with band energies, 3 runs (8 atoms, 200 k-points): from 12 s (bands at 7 k-points) to 13 s (bands at 30 k-points) on 4 vCPUs (Intel Xeon), summing to 38 s.", "PBEsol DFPT permittivity and Born charges with their ground state (8 atoms, 200 k-points, further k-points of its own for the field's response): 13 s on 16 vCPUs (AMD EPYC).", "phono3py, harmonic phonons, after a fit of force constants to given forces (8 atoms, 1,430 q-points): 20 s on 16 vCPUs (AMD EPYC).", "phono3py, phonon Boltzmann transport by relaxation times with three-phonon scattering, after a fit of force constants to given forces (8 atoms, 1,430 q-points): 3.3 min on 16 vCPUs (Intel Xeon).", "Together these used 13 vCPU-hours."]}}